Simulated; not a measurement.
{"formula": "SrMgB2O5", "space_group": "P2_1/c", "property": "Seebeck coefficient against doping and temperature", "of": {"carriers": "holes"}, "method": {"name": "Boltzmann equation at a constant relaxation time, on HSE06's bands with spin–orbit coupling, as our own script fitted them to its levels and r²SCAN's", "program": "The DFT code and BoltzTraP2 26.3.1", "known_error": "In our only tests with gaps over 1 eV in r²SCAN, on three oxides and TiCoSb, whose gaps reach 2.2 eV, it fell short of all 14 measured coefficients, typically by a third. Our checks add no k-points between the lines that a note describes, so a value can occasionally be off by several times what they show, above all where many bands cross near an edge, as in a supercell."}, "notes": ["Each mass is that of one parabolic band with as many holes and the same conductivity or Seebeck coefficient.", "While one sign of carrier conducts, the coefficient depends on how the relaxation time changes with energy, and not on its length. The second set of values has scattering in proportion to the density of states, which in doped crystals missed measurements by more, nearly always falling short, and sometimes had the wrong sign.", "Doping only moves the Fermi level in the static crystal's bands, which is crude at 10²¹ per cm³. Phonon drag and polarons are left out, and whether the crystal can be so doped or so heated isn't calculated.", "The remaining notes are on the crystal's structure and ground state.", "The gap in r²SCAN is typically 20 to 30% too narrow, by our tests."], "caution": "Some of these results are doubtful; see the notes after them.", "structure": {"cell": {"a": 6.466, "b": 5.333, "c": 12.036, "beta": 102.59}, "sites": [["Sr", "4e", 0.1852, 0.1097, 0.1905], ["Mg", "4e", 0.347, 0.5857, 0.3945], ["B", "4e", 0.183, 0.0904, 0.4325], ["B", "4e", 0.3558, 0.6334, 0.1172], ["O", "4e", 0.1281, 0.1817, 0.8845], ["O", "4e", 0.1514, 0.6226, 0.8699], ["O", "4e", 0.2849, 0.082, 0.5493], ["O", "4e", 0.3774, 0.6036, 0.2303], ["O", "4e", 0.3978, 0.6493, 0.5666]], "relaxed_in": "r²SCAN", "starting_structure": "a calculated one from the Materials Project"}, "values": {"net_doping_per_cm3": [1e+18, 1e+19, 1e+20, 1e+21], "seebeck_coefficient_microvolt_per_K": {"300 K": [708, 510, 312, 122], "600 K": [777, 579, 381, 187], "900 K": [817, 619, 420, 224]}, "seebeck_coefficient_with_scattering_by_density_of_states_microvolt_per_K": {"300 K": [687, 489, 291, 97], "600 K": [743, 545, 346, 148], "900 K": [780, 582, 384, 186]}, "seebeck_coefficient_by_axis_microvolt_per_K": {"best conducting": {"300 K": [716, 518, 320, 128], "600 K": [782, 584, 385, 190], "900 K": [816, 618, 420, 222]}, "second": {"300 K": [null, null, null, 87], "600 K": [null, null, null, null], "900 K": [null, null, null, null]}, "third": {"300 K": [null, null, null, null], "600 K": [null, null, null, null], "900 K": [null, null, null, null]}}, "conductivity_over_relaxation_time_1e18_per_ohm_m_s": {"300 K": [null, null, null, 4.9], "600 K": [0.0043, 0.043, 0.42, 3.9], "900 K": [0.0032, 0.032, 0.32, 3.0]}, "conductivity_over_relaxation_time_by_axis_1e18_per_ohm_m_s": {"best conducting": {"300 K": [0.013, 0.13, 1.3, 12], "600 K": [0.01, 0.1, 1.0, 9.5], "900 K": [0.0079, 0.079, 0.79, 7.3]}, "second": {"300 K": [null, null, null, 2.6], "600 K": [null, null, null, null], "900 K": [null, null, null, null]}, "third": {"300 K": [null, null, null, null], "600 K": [null, null, null, null], "900 K": [null, null, null, null]}}, "fermi_level_below_the_valence_band_top_eV": {"300 K": [-0.16, -0.1, -0.04, 0.04], "600 K": [-0.37, -0.25, -0.13, 0.0], "900 K": [-0.6, -0.42, -0.24, -0.05]}, "conductivity_mass_in_electron_masses": {"300 K": [null, null, null, 5.7], "600 K": [6.6, 6.6, 6.7, 7.3], "900 K": [8.7, 8.7, 8.8, 9.4]}, "seebeck_mass_in_electron_masses": {"300 K": [5.3, 5.3, 5.2, 4.6], "600 K": [4.5, 4.5, 4.5, 4.3], "900 K": [4.1, 4.1, 4.1, 3.9]}, "highest_power_factor_over_relaxation_time_1e10_W_per_m_K2_s": {"300 K": null, "600 K": 13, "900 K": 15}, "doping_at_that_power_factor_per_cm3": {"300 K": null, "600 K": 1e+21, "900 K": 1e+21}, "seebeck_coefficient_at_that_power_factor_microvolt_per_K": {"300 K": null, "600 K": 187, "900 K": 224}, "gap_of_these_bands_eV": 6.62}, "ground_state": {"method": "r²SCAN", "program": "dft", "energy_above_hull_meV_per_atom": 0, "magnetic_order": "none"}, "notes_on_the_results": {"notes": ["The holes are so heavy that they may hop rather than move in bands, which the calculation assumes.", "The bands are r²SCAN's, corrected by a fit to HSE06's own levels at 36 k-points. Near the edges the fit misses a point that is left out of it by about 3 meV, on average.", "The bands have a gap of 6.62 eV, against a gap of 5.52 eV in r²SCAN with spin–orbit coupling.", "Within 0.3 eV of their top, the valence bands have maxima at the zone-boundary point k = (0.5, 0, 0) (one valley), at the zone-boundary point k = (0.5, 0, −0.5) (one valley, 0.04 eV lower), at the zone-boundary point k = (0.5, 0, 0) (one valley, 0.14 eV lower) and at the zone-boundary point k = (0.5, 0, −0.5) (one valley, 0.18 eV lower). Here k is in the reciprocal axes of the conventional cell. Valleys with a barrier of under 15 meV between them count as one. Where two bands cross, the interpolation can make the crossing look like a valley.", "The sums count the calculated bands' states within 1.2 eV of the band edges, with BoltzTraP2's limit on the Fermi function's argument (fd._FD_XMAX) set to 60. For the second set, our script finds the mean squared velocity at each energy in bins of 0.005 meV, on up to eight randomly shifted k-meshes.", "BoltzTraP2 interpolated the bands from 1,208 k-points that symmetry leaves distinct, and misses further points near the edges by about 1 meV. The crystal's lattice planes lie up to 11.7 Å apart, so each k-point near a band edge was put on a line of 16 across the zone, at right angles to those planes. As a check, the sums were repeated with lines of half as many, and with a Fourier series that is smoother from one line to the next, each time with other random shifts. That changes the given tables of Seebeck coefficients and conductivities by 5% or less, with a coefficient's size taken as at least 86 μV/K and at most 500. Any that it changes by over 5%, or doesn't give, is null, as is an axis's coefficient wherever its conductivity is. So is any mass or power factor that rests on one, or itself changes by over 10%, or whose best doping isn't settled.", "The values without an axis are for grains of all orientations side by side. In so low a symmetry the axes are the conductivity's principal ones, which are found anew at each doping and temperature. It can conduct under 5% as well along the third as it does at best, so the coefficient there is of little use.", "The highest power factor is sought among the dopings of 10¹⁷ to 10²¹ per cm³ that give the coefficient the carriers' own sign, and leave the Fermi level within 0.5 eV of the gap. At 600 and 900 K it is still rising at one of those limits."]}, "run_times": {"this_property": ["r²SCAN+SOC single point with band energies, 5 runs (36 atoms, 24 k-points): from 22 s (bands at 6 k-points) to 58 s (bands at 39 k-points) on 16 vCPUs (AMD EPYC), summing to 3.9 min.", "Gaussian-process model of a hybrid's correction to the bands, 3 runs: 1 to 2 s each on 4 vCPUs (AMD EPYC), summing to 5 s.", "HSE06+SOC single point with band energies, 5 runs (36 atoms, 12 k-points, bands at 6 k-points, light settings): 74 s to 1.8 min each on 32 vCPUs (AMD EPYC), summing to 7.9 min.", "r²SCAN+SOC single point with band energies, 16 runs (36 atoms, 24 k-points): from 90 s to 8.1 min (both of those: bands at 68 k-points) on 16 vCPUs (Intel Xeon), summing to 62 min.", "BoltzTraP2, band interpolation and Boltzmann transport, 3 runs (36 atoms, 21 bands): from 35 s (608 irreducible k-points) to 49 s (1,208 irreducible k-points) on 4 vCPUs (AMD EPYC), summing to 2.1 min.", "BoltzTraP2, band interpolation and search for valleys (36 atoms, 21 bands, 130 irreducible k-points): 3 s on 4 vCPUs (AMD EPYC).", "Together these used 22 vCPU-hours."]}}